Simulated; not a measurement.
{"formula": "PbV2O6", "space_group": "C2/m", "property": "Bader charges", "method": {"name": "r²SCAN+rVV10, with Bader's analysis of the density", "program": "our DFT code", "known_error": "In our tests on over 100 crystals, our DFT code's and VASP's mean charges of an element differed by 0.01 e in the median, and by about 0.3 e at most, in perchlorates, where our DFT code's match a calculation with all the electrons."}, "notes": ["Sites are numbered by element in the order of the structure's list, and are given only where an element's atoms differ by 0.05 e or more.", "A Bader charge is not an oxidation state: in a salt it's usually smaller, and in an alloy it also counts how the atoms share the space.", "Our own script averages the atoms' charges, and gives any maximum of the density on a bond between two like atoms of a non-metal or metalloid to those atoms.", "The values leave out spin–orbit coupling.", "The remaining notes are on the crystal's structure and ground state.", "In our tests on thirteen oxides of pentavalent V, the gap in r²SCAN was from 13% narrower than the measured one to 30% wider, and more often wider."], "caution": "The crystal's structure or ground state is in some doubt; see the notes after the results.", "values": {"mean_charges_e": {"Pb": 1.55, "V": 2.29, "O": -1.02}, "charges_of_unlike_sites_e": {"O1": -0.89, "O2": -1.15, "O3": -1.0, "O4": -1.16, "O5": -0.92, "O6": -1.02}, "mean_basin_volumes_Å3": {"Pb": 20.3, "V": 7.1, "O": 14.7}}, "structure": {"cell": {"a": 15.473, "b": 3.656, "c": 9.349, "beta": 111.14}, "sites": [["Pb", "4i", 0.1243, 0, 0.2201], ["V", "4i", 0.1645, 0, 0.6324], ["V", "4i", 0.395, 0, 0.1535], ["O", "4i", 0.0934, 0, 0.4549], ["O", "4i", 0.11, 0, 0.7928], ["O", "4i", 0.2735, 0, 0.6345], ["O", "4i", 0.3332, 0, 0.3057], ["O", "4i", 0.3325, 0, 0.9711], ["O", "4i", 0.4934, 0, 0.83]], "relaxed_in": "r²SCAN+rVV10", "starting_structure": "a calculated one from the Materials Project"}, "ground_state": {"method": "r²SCAN+rVV10", "program": "our DFT code", "energy_above_hull_meV_per_atom": 12, "magnetic_order": "none"}, "notes_on_the_results": {"notes": ["The remaining notes are on the crystal's structure and ground state.", "The crystal lies 12 meV per atom above another structure of this formula, one built by analogy with a form of PbNb₂O₆, in space group R-3."]}, "run_times": {"this_property": ["Our DFT code, r²SCAN+rVV10 single point with Bader charges (18 atoms, 180 k-points): 17 s on 16 vCPUs (AMD EPYC)."]}}